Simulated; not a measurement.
{"material": "NbAu₂ on AlGaN₂(0001)", "family": "contacts to nitride semiconductors", "design": {"semiconductor": "AlGaN2", "face": "(0001)", "contact": "NbAu2"}, "name": "NbAu₂ on AlGaN₂(0001)", "semiconductor": "AlGaN2", "semiconductor_face": "(0001)", "contact": "NbAu2", "contact_structure": "relaxed from COD 1510446", "contact_space_group": "P6/mmm", "spin": "none, so any magnetic order is left out", "terminating_element": null, "segregated_element": null, "method": "Periodic cells of alternating semiconductor and contact, each with two interfaces and its own orientation of the contact, which takes the strain. The learned potential PET-MAD chose each cell's endings and arrangement. Our DFT code then relaxed all but the semiconductor's middle in r²SCAN (PAW, 480 eV). A barrier joins r²SCAN's Fermi level to the bulk's HSE06 band edges through the electrostatic potential in that middle, with spin–orbit coupling in the valence edge. It is the named face's, and the interface energy is the mean of that face's and the opposite one's. The interface energy is against the bulk semiconductor and the strained contact, whose strain energy is the learned potential's, at the chemical potentials given, which are in the middle of any range that is left free, and against the pure element for any added atoms. That with no reservoir has each cell at the potentials that favour it least, of those that the two crystals allow with the difference between the two mixed elements held as given. A relaxation has settled once its forces are under 0.12 eV/Å and the next step promises under 0.03 eV, or once they are under 0.35 eV/Å and two steps have gained under 0.03 eV.", "check_against_measurements": {"summary": "This method failed its comparison with measurements on such contacts. Against published electron barriers of 13 contacts on GaN and AlN, it was 1.16 eV off (root mean square), though studies of n-type and p-type layers differ by more than that among themselves. Within one study, the difference between two contacts was 1.00 eV off, which is worse than the 0.42 eV of predicting none. AlGaN₂, BN, most compounds and interface energies are unchecked. That comparison came before the search was made to favour stoichiometric faces, and a rerun of most of its cases was still worse than predicting none. The calculated gaps of GaN and AlN are 3.15 and 5.61 eV, against a measured 3.43 (Liu et al., MRS Proceedings) and 6.02 (Physical Review B 82, 075208, 2010). So these values are this method's, and aren't known to be a real contact's.", "properties": {}}, "notes": ["across this face the ordered alloy is a stack of pure planes, and each face is tried with only three of its four endings, so which parent compound's layer the contact meets, and a surplus of up to a plane, needn't be a preference", "on this polar face the barrier is rough, as the potential's slope in the semiconductor's middle is followed in a straight line to the face", "every interface is clean and at 0 K; the search lets the outer 3 to 4 Å of each crystal mix, which for a reactive metal can take up most or all of the contact, as that may be only 11 Å thick", "the search is short and can miss the lowest arrangement, and the barriers have no image lowering or band bending", "the k-mesh is shifted to leave out the zone's centre, so states at a band's very edge aren't sampled; a negative barrier means that the Fermi level lies in the band, and its size is rough", "VASP supplied the band edges' small steps from the k-mesh to the true extrema, and the spin–orbit shift", "the two mixed elements' chemical potentials differ as the energies of formation of AlN and GaN do, or as nearly as the contact allows", "in choosing the cells, any more or less N than a stoichiometric face has was priced at whichever end of the semiconductor's range of chemical potentials favours it least", "AlGaN₂ is an ordered crystal, which stands for the alloy with equal parts", "the search could add or remove outer atoms, so the element that meets the contact needn't be the one that usually ends this face"], "caution": "Some of these results are doubtful; see the notes after them.", "electron_barrier_eV": 0.79, "hole_barrier_eV": 3.39, "hse06_band_gap_eV": 4.18, "interface_energy_J_per_m2": 1.51, "interface_energy_with_no_reservoir_J_per_m2": 1.55, "values_are": "means over the cells", "cells_without_a_result": 0, "barrier_standard_error_eV": 0.52, "barrier_standard_error_is": "from these cells' scatter", "chemical_potentials_against_the_elements_eV": {"Al": -2.6, "Ga": -0.65, "N": -0.65, "Nb": -0.25, "Au": -0.13}, "cells": [{"contact_face": "(10-10)", "contact_strains_percent": [1.2, -0.7], "area_angstrom2": 25.7, "formula": "Al12Au13Ga15N27Nb7", "electron_barrier_eV": 0.27, "hole_barrier_eV": 3.91, "interface_energy_J_per_m2": 1.58, "rough_electron_barrier_at_the_opposite_face_eV": 1.83, "k_mesh": [6, 6, 1], "largest_force_eV_per_angstrom": 0.103, "relaxation_settled": true, "thickest_mixed_layer_angstrom": 2.6, "contact_atoms": 20, "contact_atoms_over_3.6_angstrom_from_the_semiconductors": 10, "structure_from_the_learned_potential": {"lattice_angstrom": [[0.0, 5.448, 0.0], [-4.718, -2.724, 0.0], [-1.548, 0.777, 37.358]], "species": ["Au", "Au", "Au", "Au", "Nb", "Nb", "N", "N", "N", "Ga", "Ga", "Ga", "N", "N", "N", "Al", "Al", "Al", "N", "N", "N", "Ga", "Ga", "Ga", "N", "N", "N", "Al", "Al", "Al", "N", "N", "N", "Ga", "Ga", "Ga", "N", "N", "N", "Al", "Al", "Al", "N", "N", "N", "Ga", "Ga", "Ga", "N", "N", "N", "Al", "Al", "Al", "N", "N", "N", "Nb", "Ga", "Ga", "Au", "Ga", "Au", "Au", "Au", "Au", "Nb", "Nb", "Au", "Au", "Au", "Au", "Nb", "Nb"], "cartesian_positions_angstrom": [[-2.867, 1.965, -14.999], [-0.478, 3.347, -14.976], [-1.672, -0.065, -13.462], [-4.026, -1.432, -13.468], [-1.672, 2.66, -12.524], [-4.016, 1.302, -12.262], [-4.649, 2.62, -10.548], [-3.2, 0.11, -10.548], [-1.585, 2.715, -10.514], [-1.597, -0.841, -9.937], [-4.671, -0.966, -9.936], [-3.122, 1.829, -9.684], [-1.584, -0.904, -7.952], [-0.001, 1.804, -7.951], [-3.138, 1.82, -7.806], [-1.548, 2.738, -7.313], [-0.024, 0.008, -7.309], [-3.15, -0.025, -7.309], [-3.148, -0.009, -5.431], [-0.01, 0.004, -5.431], [-1.563, 2.731, -5.434], [-4.719, -0.908, -4.745], [-1.574, 4.541, -4.745], [-3.145, 1.818, -4.764], [-4.718, -0.908, -2.798], [-1.573, 4.54, -2.798], [-3.145, 1.816, -2.798], [-3.145, 0.0, -2.226], [0.0, 0.0, -2.226], [-1.573, 2.724, -2.226], [-3.145, 0.0, -0.334], [0.0, 0.0, -0.334], [-1.573, 2.724, -0.334], [-4.718, -0.908, 0.334], [-1.573, 4.54, 0.334], [-3.145, 1.816, 0.334], [-4.718, -0.908, 2.3], [-1.573, 4.54, 2.3], [-3.145, 1.816, 2.3], [-3.145, 0.0, 2.872], [0.0, 0.0, 2.872], [-1.573, 2.724, 2.872], [-3.149, 0.001, 4.783], [-0.001, 0.002, 4.778], [-1.574, 2.724, 4.783], [-4.72, -0.91, 5.415], [-1.572, 4.543, 5.407], [-3.149, 1.818, 5.411], [-1.57, 4.544, 7.395], [-3.15, 1.818, 7.405], [-0.002, 1.811, 7.427], [-3.13, 0.006, 7.928], [-1.588, 2.738, 7.926], [-0.004, 5.43, 7.951], [-3.126, 0.001, 9.85], [-1.591, 2.759, 9.845], [-0.012, 5.423, 9.907], [-0.009, 1.845, 10.515], [-3.147, 1.816, 10.762], [-1.586, 4.535, 10.816], [-4.734, -0.456, 13.066], [-2.525, 1.498, 13.129], [-1.867, -1.022, 13.277], [-4.24, 2.759, 14.636], [-3.042, 0.354, 15.506], [-1.005, 2.281, 15.671], [-3.207, 3.458, 17.113], [-0.855, 4.787, 17.077], [-0.862, 2.084, 18.39], [-3.21, 0.709, 18.263], [-2.044, 4.15, 19.704], [-4.378, 2.735, 19.673], [-4.394, 0.025, 21.038], [-2.046, 1.398, 21.041]]}, "structure_relaxed_in_r2scan": {"lattice_angstrom": [[0.0, 5.448, 0.0], [-4.718, -2.724, 0.0], [-1.56, 0.866, 37.248]], "species": ["Au", "Au", "Au", "Au", "Nb", "Nb", "N", "N", "N", "Ga", "Ga", "Ga", "N", "N", "N", "Al", "Al", "Al", "N", "N", "N", "Ga", "Ga", "Ga", "N", "N", "N", "Al", "Al", "Al", "N", "N", "N", "Ga", "Ga", "Ga", "N", "N", "N", "Al", "Al", "Al", "N", "N", "N", "Ga", "Ga", "Ga", "N", "N", "N", "Al", "Al", "Al", "N", "N", "N", "Nb", "Ga", "Ga", "Au", "Ga", "Au", "Au", "Au", "Au", "Nb", "Nb", "Au", "Au", "Au", "Au", "Nb", "Nb"], "cartesian_positions_angstrom": [[-2.883, 1.972, -15.018], [-0.502, 3.352, -15.016], [-1.689, -0.06, -13.538], [-4.048, -1.423, -13.546], [-1.677, 2.669, -12.54], [-4.033, 1.307, -12.303], [-4.641, 2.619, -10.523], [-3.198, 0.118, -10.523], [-1.585, 2.717, -10.501], [-1.595, -0.838, -9.95], [-4.669, -0.963, -9.951], [-3.119, 1.83, -9.686], [-1.582, -0.904, -7.931], [-0.0, 1.805, -7.931], [-3.134, 1.822, -7.786], [-1.547, 2.739, -7.318], [-0.02, 0.008, -7.319], [-3.148, -0.022, -7.319], [-3.146, -0.009, -5.42], [-0.008, 0.003, -5.42], [-1.561, 2.731, -5.42], [-4.717, -0.909, -4.758], [-1.573, 4.541, -4.758], [-3.144, 1.817, -4.779], [-4.718, -0.908, -2.798], [-1.573, 4.54, -2.798], [-3.145, 1.816, -2.798], [-3.145, 0.0, -2.226], [0.0, 0.0, -2.226], [-1.573, 2.724, -2.226], [-3.145, 0.0, -0.334], [0.0, 0.0, -0.334], [-1.573, 2.724, -0.334], [-4.718, -0.908, 0.334], [-1.573, 4.54, 0.334], [-3.145, 1.816, 0.334], [-4.718, -0.908, 2.3], [-1.573, 4.54, 2.3], [-3.145, 1.816, 2.3], [-3.145, 0.0, 2.872], [0.0, 0.0, 2.872], [-1.573, 2.724, 2.872], [-3.146, -0.015, 4.777], [0.005, -0.01, 4.771], [-1.566, 2.708, 4.779], [-4.714, -0.928, 5.439], [-1.565, 4.529, 5.418], [-3.145, 1.802, 5.424], [-1.558, 4.517, 7.381], [-3.141, 1.788, 7.393], [0.01, 1.777, 7.435], [-3.112, -0.023, 7.953], [-1.583, 2.714, 7.943], [0.008, 5.386, 7.994], [-3.098, -0.038, 9.847], [-1.583, 2.738, 9.826], [0.019, 5.355, 9.923], [-0.006, 1.819, 10.479], [-3.128, 1.751, 10.782], [-1.557, 4.489, 10.899], [-4.682, -0.215, 12.937], [-2.417, 1.577, 13.118], [-1.957, -1.012, 13.379], [-4.309, 2.903, 14.426], [-3.187, 0.579, 15.463], [-1.052, 2.327, 15.522], [-3.223, 3.568, 16.942], [-0.902, 4.901, 16.904], [-0.891, 2.179, 18.225], [-3.251, 0.813, 18.18], [-2.064, 4.235, 19.555], [-4.416, 2.85, 19.544], [-4.435, 0.118, 20.911], [-2.066, 1.496, 20.909]]}}, {"contact_face": "(11-20)", "contact_strains_percent": [-0.7, -2.6], "area_angstrom2": 42.8, "formula": "Al20Au22Ga25N45Nb12", "electron_barrier_eV": 1.31, "hole_barrier_eV": 2.87, "interface_energy_J_per_m2": 1.44, "rough_electron_barrier_at_the_opposite_face_eV": 2.06, "k_mesh": [6, 4, 1], "largest_force_eV_per_angstrom": 0.105, "relaxation_settled": true, "thickest_mixed_layer_angstrom": 2.4, "contact_atoms": 34, "contact_atoms_over_3.6_angstrom_from_the_semiconductors": 21, "structure_from_the_learned_potential": {"lattice_angstrom": [[0.0, 5.448, 0.0], [-7.864, -2.724, 0.0], [0.165, 2.514, 37.559]], "species": ["Nb", "Nb", "Au", "Au", "Au", "Au", "Au", "Au", "Nb", "Nb", "Nb", "N", "N", "N", "N", "N", "Ga", "Ga", "Ga", "Ga", "Ga", "N", "N", "N", "N", "N", "Al", "Al", "Al", "Al", "Al", "N", "N", "N", "N", "N", "Ga", "Ga", "Ga", "Ga", "Ga", "N", "N", "N", "N", "N", "Al", "Al", "Al", "Al", "Al", "N", "N", "N", "N", "N", "Ga", "Ga", "Ga", "Ga", "Ga", "N", "N", "N", "N", "N", "Al", "Al", "Al", "Al", "Al", "N", "N", "N", "N", "N", "Ga", "Ga", "Ga", "Ga", "Ga", "N", "N", "N", "N", "N", "Al", "Al", "Al", "Al", "Al", "N", "N", "N", "N", "N", "Ga", "Nb", "Ga", "Ga", "Ga", "Au", "Au", "Au", "Ga", "Au", "Au", "Au", "Au", "Nb", "Au", "Nb", "Nb", "Nb", "Au", "Au", "Au", "Au", "Nb", "Nb", "Au", "Au", "Au", "Au"], "cartesian_positions_angstrom": [[-6.687, 0.409, -15.162], [-6.574, -2.333, -15.07], [-4.014, 1.673, -14.969], [-1.406, 4.243, -15.016], [-4.139, -1.016, -14.872], [-1.271, 1.487, -14.812], [-4.886, 2.753, -12.643], [-6.576, -0.212, -12.621], [-2.857, 0.035, -12.638], [-0.131, 5.22, -12.573], [-1.664, 2.888, -12.489], [-3.149, 0.012, -10.6], [-7.841, 2.725, -10.531], [-1.569, 2.722, -10.499], [-4.721, 2.727, -10.456], [-6.295, -0.008, -10.412], [-1.569, 4.57, -9.87], [-4.726, -0.911, -9.872], [-3.18, 1.813, -9.855], [-6.27, 1.798, -9.841], [-7.833, -0.919, -9.826], [-1.577, 4.542, -7.927], [-3.142, 1.808, -7.913], [-4.704, -0.904, -7.9], [-0.01, 1.808, -7.887], [-6.295, 1.821, -7.882], [-6.285, -0.001, -7.319], [-4.719, 2.728, -7.317], [-1.576, 2.722, -7.321], [-3.148, -0.002, -7.311], [0.0, 5.444, -7.307], [-6.291, -0.002, -5.431], [-3.143, 0.002, -5.43], [-4.717, 2.724, -5.432], [-0.005, -0.002, -5.426], [-1.576, 2.729, -5.437], [-7.865, -0.906, -4.758], [-4.718, -0.908, -4.756], [-6.29, 1.815, -4.758], [-1.574, 4.541, -4.751], [-3.146, 1.818, -4.755], [-7.864, -0.908, -2.798], [-4.718, -0.908, -2.798], [-6.291, 1.816, -2.798], [-1.573, 4.54, -2.798], [-3.145, 1.816, -2.798], [-6.291, 0.0, -2.226], [-3.145, 0.0, -2.226], [-4.718, 2.724, -2.226], [0.0, 0.0, -2.226], [-1.573, 2.724, -2.226], [-6.291, 0.0, -0.334], [-3.145, 0.0, -0.334], [-4.718, 2.724, -0.334], [0.0, 0.0, -0.334], [-1.573, 2.724, -0.334], [-7.864, -0.908, 0.334], [-4.718, -0.908, 0.334], [-6.291, 1.816, 0.334], [-1.573, 4.54, 0.334], [-3.145, 1.816, 0.334], [-7.864, -0.908, 2.3], [-4.718, -0.908, 2.3], [-6.291, 1.816, 2.3], [-1.573, 4.54, 2.3], [-3.145, 1.816, 2.3], [-6.291, 0.0, 2.872], [-3.145, 0.0, 2.872], [-4.718, 2.724, 2.872], [0.0, 0.0, 2.872], [-1.573, 2.724, 2.872], [-6.292, 0.001, 4.772], [-3.148, -0.001, 4.774], [-4.721, 2.727, 4.779], [0.002, 0.002, 4.778], [-1.57, 2.724, 4.774], [-7.861, -0.904, 5.424], [-4.722, -0.902, 5.421], [-6.292, 1.812, 5.42], [-1.574, 4.54, 5.419], [-3.144, 1.817, 5.415], [-3.147, 1.817, 7.388], [-1.568, 4.539, 7.395], [-7.855, -0.906, 7.412], [-4.727, -0.897, 7.408], [-6.288, 1.805, 7.416], [-4.709, 2.735, 7.915], [-0.002, 0.003, 7.931], [-6.295, -0.008, 7.981], [-3.141, 0.002, 7.95], [-1.577, 2.719, 7.954], [-3.125, -0.008, 9.831], [-4.743, 2.758, 9.833], [-1.593, 2.701, 9.834], [-7.83, -2.727, 9.85], [-6.304, 0.012, 9.981], [-1.602, 4.494, 10.579], [-6.259, 1.874, 10.638], [-3.102, 1.766, 10.618], [-4.638, -0.855, 10.704], [-0.097, 1.818, 10.745], [-4.04, 1.571, 12.967], [-1.226, 1.518, 13.023], [-1.334, 4.241, 13.057], [-3.952, -1.154, 13.111], [-6.556, 2.892, 13.099], [-5.105, -1.269, 15.399], [-5.156, 1.45, 15.449], [-7.855, 1.453, 15.459], [-2.55, 2.83, 15.477], [-7.797, -1.267, 15.458], [-2.565, 0.12, 15.489], [-6.502, 2.829, 17.81], [-6.504, 0.102, 17.801], [-1.256, 1.47, 17.807], [-1.245, 4.193, 17.863], [-3.903, 1.47, 17.847], [-3.899, -1.253, 17.819], [-2.572, 0.106, 20.2], [-2.596, 2.819, 20.244], [-5.175, 1.493, 20.2], [-5.163, -1.225, 20.18], [-7.861, 1.5, 20.243], [-7.839, -1.218, 20.156]]}, "structure_relaxed_in_r2scan": {"lattice_angstrom": [[0.0, 5.448, 0.0], [-7.864, -2.724, 0.0], [0.23, 2.472, 37.569]], "species": ["Nb", "Nb", "Au", "Au", "Au", "Au", "Au", "Au", "Nb", "Nb", "Nb", "N", "N", "N", "N", "N", "Ga", "Ga", "Ga", "Ga", "Ga", "N", "N", "N", "N", "N", "Al", "Al", "Al", "Al", "Al", "N", "N", "N", "N", "N", "Ga", "Ga", "Ga", "Ga", "Ga", "N", "N", "N", "N", "N", "Al", "Al", "Al", "Al", "Al", "N", "N", "N", "N", "N", "Ga", "Ga", "Ga", "Ga", "Ga", "N", "N", "N", "N", "N", "Al", "Al", "Al", "Al", "Al", "N", "N", "N", "N", "N", "Ga", "Ga", "Ga", "Ga", "Ga", "N", "N", "N", "N", "N", "Al", "Al", "Al", "Al", "Al", "N", "N", "N", "N", "N", "Ga", "Nb", "Ga", "Ga", "Ga", "Au", "Au", "Au", "Ga", "Au", "Au", "Au", "Au", "Nb", "Au", "Nb", "Nb", "Nb", "Au", "Au", "Au", "Au", "Nb", "Nb", "Au", "Au", "Au", "Au"], "cartesian_positions_angstrom": [[-6.746, 0.461, -15.128], [-6.668, -2.313, -15.091], [-4.111, 1.707, -14.993], [-1.475, 4.299, -14.989], [-4.194, -0.99, -14.842], [-1.37, 1.547, -14.94], [-4.791, 2.751, -12.608], [-6.568, -0.263, -12.619], [-2.843, 0.175, -12.658], [-0.187, 5.289, -12.592], [-1.568, 2.814, -12.509], [-3.139, 0.012, -10.601], [-7.844, 2.712, -10.519], [-1.561, 2.721, -10.5], [-4.71, 2.727, -10.429], [-6.287, -0.013, -10.397], [-1.572, 4.565, -9.868], [-4.713, -0.907, -9.88], [-3.165, 1.808, -9.861], [-6.268, 1.798, -9.858], [-7.829, -0.929, -9.832], [-1.572, 4.535, -7.899], [-3.135, 1.803, -7.892], [-4.696, -0.905, -7.883], [-0.005, 1.804, -7.869], [-6.291, 1.82, -7.871], [-6.28, -0.002, -7.331], [-4.714, 2.726, -7.328], [-1.571, 2.717, -7.318], [-3.14, -0.005, -7.309], [0.004, 5.44, -7.309], [-6.288, -0.005, -5.424], [-3.14, -0.001, -5.414], [-4.713, 2.721, -5.423], [-0.0, -0.005, -5.413], [-1.572, 2.725, -5.42], [-7.86, -0.909, -4.766], [-4.716, -0.911, -4.766], [-6.286, 1.811, -4.768], [-1.571, 4.538, -4.758], [-3.143, 1.816, -4.762], [-7.864, -0.908, -2.798], [-4.718, -0.908, -2.798], [-6.291, 1.816, -2.798], [-1.573, 4.54, -2.798], [-3.145, 1.816, -2.798], [-6.291, 0.0, -2.226], [-3.145, 0.0, -2.226], [-4.718, 2.724, -2.226], [0.0, 0.0, -2.226], [-1.573, 2.724, -2.226], [-6.291, 0.0, -0.334], [-3.145, 0.0, -0.334], [-4.718, 2.724, -0.334], [0.0, 0.0, -0.334], [-1.573, 2.724, -0.334], [-7.864, -0.908, 0.334], [-4.718, -0.908, 0.334], [-6.291, 1.816, 0.334], [-1.573, 4.54, 0.334], [-3.145, 1.816, 0.334], [-7.864, -0.908, 2.3], [-4.718, -0.908, 2.3], [-6.291, 1.816, 2.3], [-1.573, 4.54, 2.3], [-3.145, 1.816, 2.3], [-6.291, 0.0, 2.872], [-3.145, 0.0, 2.872], [-4.718, 2.724, 2.872], [0.0, 0.0, 2.872], [-1.573, 2.724, 2.872], [-6.296, 0.001, 4.765], [-3.151, -0.002, 4.766], [-4.725, 2.727, 4.77], [-0.001, 0.003, 4.771], [-1.572, 2.722, 4.766], [-7.863, -0.904, 5.436], [-4.727, -0.902, 5.43], [-6.296, 1.81, 5.429], [-1.576, 4.539, 5.424], [-3.148, 1.816, 5.42], [-3.159, 1.819, 7.373], [-1.574, 4.54, 7.379], [-7.862, -0.904, 7.406], [-4.736, -0.898, 7.398], [-6.299, 1.805, 7.401], [-4.721, 2.734, 7.927], [-0.013, 0.005, 7.947], [-6.301, -0.006, 8.009], [-3.146, 0.002, 7.963], [-1.589, 2.721, 7.971], [-3.128, -0.005, 9.82], [-4.77, 2.766, 9.823], [-1.615, 2.705, 9.831], [-7.848, -2.724, 9.846], [-6.303, 0.035, 9.974], [-1.624, 4.494, 10.631], [-6.281, 1.908, 10.634], [-3.109, 1.764, 10.649], [-4.636, -0.84, 10.718], [-0.119, 1.852, 10.802], [-3.98, 1.56, 12.976], [-1.16, 1.491, 13.068], [-1.333, 4.207, 13.087], [-3.943, -1.158, 13.084], [-6.568, 2.764, 13.121], [-5.075, -1.262, 15.35], [-5.123, 1.462, 15.445], [-7.833, 1.48, 15.469], [-2.514, 2.821, 15.473], [-7.766, -1.243, 15.489], [-2.539, 0.15, 15.461], [-6.483, 2.822, 17.805], [-6.488, 0.113, 17.773], [-1.238, 1.446, 17.828], [-1.252, 4.172, 17.847], [-3.89, 1.477, 17.842], [-3.902, -1.248, 17.794], [-2.564, 0.09, 20.242], [-2.568, 2.822, 20.238], [-5.137, 1.478, 20.219], [-5.154, -1.241, 20.165], [-7.816, 1.513, 20.19], [-7.831, -1.203, 20.18]]}}], "notes_on_the_results": {"notes": ["in all of its cells the two crystals have mixed, so the interface isn't abrupt: the barrier there is that of the mixed layer found, and not of the contact's own crystal and face, and the interface energy includes the heat of that reaction, as far as this thin cell and short search let it go"]}, "run_times": ["structure search with the learned potential PET-MAD, 2 runs (74 to 124 atoms): 365 to 370 s each on 16 vCPUs (AMD EPYC, Intel Xeon).", "r²SCAN relaxation in our DFT code, 2 runs (74 to 124 atoms): 257 to 315 s each on 16 vCPUs (AMD EPYC).", "r²SCAN single point in our DFT code (74 atoms): 274 s on 16 vCPUs (AMD EPYC).", "r²SCAN single point in our DFT code (124 atoms): 182 s on 16 vCPUs (AMD EPYC)."]}